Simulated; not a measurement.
{"formula": "NaEuSiO4", "space_group": "Pnma", "property": "band gap", "method": {"name": "HSE06, without phonons or spin–orbit coupling", "program": "dft", "known_error": "We have no test on trivalent europium, whose empty 4f level may set the gap, and in our tests on three chalcogenides of divalent europium, whose gaps start from 4f levels, HSE06 was 1 to 1.5 eV narrower than the measured gap."}, "notes": ["HSE06 with spin–orbit coupling isn't set up here for magnets.", "Spin–orbit coupling, which is left out, splits a partly filled f shell, and may change this gap markedly.", "The remaining notes are on the crystal's structure and ground state.", "r²SCAN puts Eu's filled 4f levels too high, which narrows the gap of a compound of divalent Eu or closes it, and its volume can be 5% too small. It also binds trivalent Eu too weakly, by about 0.6 eV for each Eu atom beyond its usual error, in our test against measurement.", "r²SCAN can choose the wrong magnetic order, or give one to a crystal that really has none."], "caution": "The crystal's structure or ground state is in some doubt; see the notes after the results.", "values": {"band_gap_eV": 3.42, "gap_type": "direct", "valence_top_at": "Γ", "conduction_bottom_at": "Γ", "least_direct_gap_eV": 3.42, "band_gap_with_spin_orbit_eV": null}, "structure": {"cell": {"a": 11.26, "b": 6.59, "c": 5.122}, "sites": [["Na", "4a", 0, 0, 0], ["Eu", "4c", 0.2193, 0.25, 0.4859], ["Si", "4c", 0.404, 0.25, 0.9319], ["O", "4c", 0.0396, 0.25, 0.6778], ["O", "4c", 0.3942, 0.25, 0.2468], ["O", "8d", 0.1662, 0.5559, 0.2961]], "relaxed_in": "r²SCAN", "starting_structure": "a guess, made by putting other elements into another crystal's structure, and relaxing or resizing it with learned potentials"}, "ground_state": {"method": "r²SCAN", "program": "dft", "energy_above_hull_meV_per_atom": 0, "band_gap_eV": 0.48, "magnetic_order": "ferromagnetic"}, "notes_on_the_results": {"notes": ["Both edges belong to the majority spin.", "The remaining notes are on the crystal's structure and ground state.", "Learned potentials relaxed some other structures of this formula and put them higher, and DFT didn't calculate them, so one may still be lower.", "Its Eu has a moment of about 6 μB, which marks it as trivalent, or nearly so. The real trivalent ion has no moment in its ground state, since its orbital moment, which is left out here, cancels its spin. r²SCAN also puts its one empty majority-spin 4f level at or just above the Fermi level, which closes any real gap or makes it far too narrow."]}, "run_times": {"this_property": ["HSE06 single point with band energies (28 atoms, 16 k-points, bands at 5 k-points, spin-polarised): 1.7 min on 16 vCPUs (Intel Xeon)."]}}